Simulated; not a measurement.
{"formula": "Bi5CuS8", "space_group": "F-43m", "property": "band gap", "method": {"name": "HSE06, without phonons or spin–orbit coupling, but for the values that name the coupling", "program": "dft", "known_error": "In our tests on 56 compounds of Tl, Pb or Bi, HSE06 without spin–orbit coupling missed the measured gap by 0.5 eV on average, and was usually too wide."}, "notes": ["HSE06's band edges were sought on its k-mesh, at points where the ground state's bands lie at or near their edges, and where its own levels pointed to a narrower gap. So a place that symmetry doesn't fix is usually taken from those bands, and is only rough.", "The change that spin–orbit coupling makes to the gap is from HSE06 made self-consistent with it.", "In our tests on 16 gaps under 4 eV, HSE06 with the coupling was 0.2 eV narrower than measured on average, and it can be 1 eV narrower in an ionic crystal.", "Coordinates of k are in the reciprocal axes of the conventional cell."], "caution": "The crystal's structure or ground state is in some doubt; see the notes after the results.", "structure": {"cell": {"a": 11.387}, "sites": [["Bi", "4a", 0, 0, 0], ["Bi", "16e", 0.6191, 0.6191, 0.6191], ["Cu", "4c", 0.25, 0.25, 0.25], ["S", "16e", 0.3711, 0.3711, 0.3711], ["S", "16e", 0.8657, 0.8657, 0.8657]], "relaxed_in": "r²SCAN+rVV10", "starting_structure": "a calculated one from the Alexandria database"}, "values": {"band_gap_eV": 1.75, "gap_type": "indirect", "valence_top_at": "near k = (0.5, 0.5, 0)", "conduction_bottom_at": "L", "least_direct_gap_eV": 1.91, "least_direct_gap_at": "L", "band_gap_with_spin_orbit_eV": 1.26, "least_direct_gap_with_spin_orbit_eV": 1.43}, "ground_state": {"method": "r²SCAN+rVV10", "program": "dft", "energy_above_hull_meV_per_atom": 91, "band_gap_eV": 1.24, "band_gap_with_spin_orbit_eV": 0.92, "magnetic_order": "none"}, "notes_on_the_results": {"notes": ["At their nearest, the two edges' k-points lie 0.28 Å⁻¹ apart.", "The remaining notes are on the crystal's structure and ground state.", "Another structure of this formula, one from the Materials Project in space group C2, lies 80 meV per atom below the crystal."]}, "run_times": {"this_property": ["HSE06 single point with band energies, 2 runs (14 atoms, bands at 3 k-points): 13 s (2×2×2 k-mesh) and 39 s (4×4×4 k-mesh) on 16 vCPUs (AMD EPYC).", "HSE06+SOC single point with band energies (14 atoms, 2×2×2 k-mesh, bands at 3 k-points): 78 s on 16 vCPUs (AMD EPYC).", "Together these used 35 vCPU-minutes."]}}